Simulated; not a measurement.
{"formula": "Y5Ni2Zn", "space_group": "I4/mcm", "property": "relaxed structure and formation energy", "method": {"name": "r²SCAN", "program": "dft", "known_error": "On alloys and other crystals with few anions or none in our tests, it missed measured formation enthalpies by 0.05 eV per atom and volumes by 1.5% on average. Its competing phases and elements may have used any of our builds. Put on one zero, their energies agreed within 0.13 meV per atom in nine of ten, but about one magnetic run in fifty ended in another state."}, "notes": ["A learned potential took the relaxation's first steps, and DFT finished it. No distortion of lower symmetry was looked for, except any that an order of spins or orbitals brings, so the crystal may be unstable against one.", "The hull is built from a list of measured and predicted phases of these elements, in the same method. Most of those were relaxed by a learned potential and then loosely by DFT, which in a few left the potential's cell as it was.", "In our tests the cohesive energies of 22 transition metals missed by 0.4 eV per atom on average, and a compound carries its elements' errors in proportion.", "The states at the Fermi level are averaged over about 0.1 eV.", "A label such as Y1 counts that element's sites, in the structure's order.", "The formation energy is relative to hcp Y (ferromagnetic in r²SCAN, unlike the real metal; the moments lower that metal by about 40 meV per Y atom), ferromagnetic fcc Ni and hcp Zn.", "Our list of phases has no other structure of this formula, so none was compared."], "caution": "Some of these results are doubtful; see the notes after them.", "structure": {"cell": {"a": 7.652, "c": 12.96}, "sites": [["Y", "4c", 0, 0, 0], ["Y", "16l", 0.1615, 0.6615, 0.1382], ["Ni", "8h", 0.3749, 0.8749, 0], ["Zn", "4a", 0, 0, 0.25]], "relaxed_in": "r²SCAN", "before_relaxation": {"source": "a calculated one from the Alexandria database", "space_group": "I4/mcm", "cell": {"a": 7.665, "c": 13.051}, "sites": [["Y", "4c", 0, 0, 0], ["Y", "16l", 0.1619, 0.6619, 0.1385], ["Ni", "8h", 0.3751, 0.8751, 0], ["Zn", "4a", 0, 0, 0.25]]}}, "values": {"formation_energy_eV_per_atom": -0.268, "energy_above_hull_meV_per_atom": 26, "cohesive_energy_eV_per_atom": 4.19, "band_gap_eV": 0.0, "states_at_fermi_level_per_eV_per_atom": 0.94, "unenhanced_sommerfeld_coefficient_mJ_per_K2_per_mol_of_atoms": 2.23, "density_g_per_cm3": 5.49, "volume_Å3_per_atom": 23.72, "magnetic_order": "ferromagnetic", "kind_of_order_is_decided_in_this_method": false, "net_moment_μB_per_formula_unit": 0.32, "dimensions_of_bonding": 3, "is_polar": false, "nearest_neighbours_Å": {"Ni–Ni": 2.71, "Y–Ni": 2.85, "Y–Zn": 3.21}, "neighbours": {"Y1": "4 Ni at 3.02 Å, 2 Zn at 3.24 Å and 8 Y at 3.38 Å", "Y2": "3 Ni (2 at 2.85 and 1 at 2.92 Å), 2 Zn at 3.21 Å and 5 Y at 3.38 to 3.58 Å", "Ni": "1 Ni at 2.71 Å and 8 Y (4 at 2.85, 2 at 2.92 and 2 at 3.02 Å)", "Zn": "10 Y (8 at 3.21 and 2 at 3.24 Å)"}, "lowest_mixture_of_other_formulas": [{"formula": "YNi", "space_group": "Pnma", "share_of_atoms": 0.375, "formation_energy_eV_per_atom": -0.374, "structure_is_from": "the Materials Project"}, {"formula": "Y2Zn", "space_group": "Pnma", "share_of_atoms": 0.375, "formation_energy_eV_per_atom": -0.273, "structure_is_from": "OQMD"}, {"formula": "Y3Ni", "space_group": "Pnma", "share_of_atoms": 0.25, "formation_energy_eV_per_atom": -0.206, "structure_is_from": "the Materials Project"}], "energy_above_that_mixture_meV_per_atom": 26}, "notes_on_the_results": {"notes": ["The relaxed crystal is itself among the listed phases, one from Alexandria.", "The magnetic order is undecided, since the lowest states are too close to rank with confidence. DFT often gives a metal weak moments that the real one lacks, so this one's may not be real."]}, "run_times": {"relaxation_and_ground_state": ["The learned potential PET-OMat, first guess at the structure, which DFT may not use (16 atoms): 10 s on 4 vCPUs (AMD EPYC).", "r²SCAN single point, 3 runs (16 atoms): from 15 s (5×5×5 k-mesh, light settings) to 26 s (245 k-points) on 4 vCPUs (AMD EPYC), summing to 65 s.", "r²SCAN single point, 8 runs (16 atoms, spin-polarised): from 12 s to 1.8 min (both of those: 5×5×5 k-mesh, light settings) on 16 vCPUs (AMD EPYC), summing to 5.0 min.", "r²SCAN relaxation (16 atoms, 5×5×5 k-mesh, spin-polarised, 5 steps): 45 s on 16 vCPUs (AMD EPYC).", "r²SCAN single point with band energies (16 atoms, 245 k-points, bands at 70 k-points, spin-polarised): 42 s on 16 vCPUs (AMD EPYC).", "Together these used 1.8 vCPU-hours."]}}